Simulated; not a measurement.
{"formula": "Rb2CaZnAs2", "space_group": "Ibam", "property": "refractive index and optical absorption", "method": {"name": "r²SCAN+rVV10 by independent particles, moved to HSE06's gap, without excitons, local fields, phonons or spin–orbit coupling", "program": "dft", "known_error": "In our tests on 54 crystals with direct gaps over 1.2 eV, it missed the refractive index measured below the gap by 3% on average, while Abbe numbers were about a quarter too high, and absorption near the edge was often only half the measured."}, "notes": ["The onsets share the error of HSE06's gap. In our tests on 150 semiconductors to which it gave 1 to 4 eV, HSE06 missed the measured gap by 0.3 eV on average, and was up to about 1 eV too narrow in ionic ones.", "The remaining notes are on the crystal's structure and ground state.", "The gap in r²SCAN+rVV10 is typically 20 to 30% too narrow, by our tests."], "caution": "Some of these results are doubtful; see the notes after them.", "values": {"refractive_index_at_long_wavelengths": 2.64, "electronic_permittivity": 6.98, "refractive_index_at_589_nm": 3.2, "refractive_index_at_589_nm_by_polarisation": {"along a": 3.23, "along b": 3.11, "along c": 3.27}, "birefringence_at_long_wavelengths": 0.174, "birefringence_at_589_nm": 0.161, "abbe_number": null, "onset_of_direct_absorption_at_1_per_μm_eV": 1.87, "onset_above_band_gap_eV": 0.34, "onset_of_direct_absorption_at_10_per_μm_eV": 2.41, "direct_absorption_at_589_nm_per_μm": 3.8, "efficiency_of_an_ideal_solar_cell_0.5_μm_thick_by_direct_absorption_percent": 19.6}, "structure": {"cell": {"a": 6.725, "b": 15.548, "c": 6.814}, "sites": [["Rb", "8j", 0.2323, 0.3207, 0], ["Ca", "4a", 0, 0, 0.25], ["Zn", "4b", 0.5, 0, 0.25], ["As", "8j", 0.2196, 0.5885, 0]], "relaxed_in": "r²SCAN+rVV10", "starting_structure": "a calculated one from the Alexandria database"}, "ground_state": {"method": "r²SCAN+rVV10", "program": "dft", "energy_above_hull_meV_per_atom": 35, "magnetic_order": "none"}, "notes_on_the_results": {"notes": ["Every transition is moved up by 0.26 eV, which makes the least direct gap 1.84 eV, as in HSE06. The band gap in HSE06 is 1.53 eV, and without phonons nothing is absorbed between the two.", "The transition across r²SCAN+rVV10's least direct gap, at Γ, is allowed: its Kane energy 2|p|²/m is 4.93 eV, as a mean over polarisations (6.9 along a, 0.00 along b and 7.9 along c). That is summed over the 2 transitions within about 0.03 eV of the lowest. Another strong transition lies only 0.15 eV higher, and isn't counted.", "Some polarisation reaches 1 per μm at 1.85 eV, and at 2.00 eV all of them do, a spread of 0.14 eV. By axis, it is first reached at 1.86 eV along a, 2.00 eV along b and 1.85 eV along c.", "Up to 9 eV, the mean ε₂, smoothed by 0.1 eV, has peaks of 10 at 3.9 eV and 10 at 4.6 eV.", "Light of 589 nm lies above the direct gap, so the index there is the real part of a complex one, which we haven't tested and which can change fast with the wavelength. The mean index rises by 0.3578 from 656 to 486 nm, for an Abbe number of 6.2, which doesn't count, since the crystal absorbs at or near those wavelengths.", "Sunlight (AM1.5G) offers 27.9 mA/cm² above the band gap of 1.53 eV, of which a film 500 nm thick on a mirror, with no reflection at its front, absorbs 17.4 by direct transitions. With only the radiative loss of a perfect absorber with that gap, a film's efficiency would be 19.6%. With so indirect a gap a real film also absorbs with a phonon's help, as silicon does, and could be far more efficient."]}, "run_times": {"this_property": ["HSE06 single point with band energies (12 atoms, 48 k-points, bands at 4 k-points): 30 s on 16 vCPUs (Intel Xeon).", "r²SCAN+rVV10 single point with independent-particle optics (12 atoms, 48 k-points, 143 bands, k·p interpolation between the k-points): 1.7 min on 4 vCPUs (Intel Xeon).", "r²SCAN+rVV10 single point with independent-particle optics (12 atoms, 48 k-points, 1 k-point for the optics, 33 empty bands): 64 s on 4 vCPUs (Intel Xeon).", "Together these used 19 vCPU-minutes."]}}